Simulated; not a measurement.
{"formula": "Li2Cd3(SeO3)4", "space_group": "P-1", "property": "effective masses", "method": {"name": "r²SCAN without spin–orbit coupling or phonons, as the bare bands' conductivity masses, averaged over each edge's carriers at 300 K", "program": "The DFT code and BoltzTraP2 26.3.1", "known_error": "We have no test on bands as narrow as its holes', whose masses depend strongly on the functional, and whose real carriers often hop as small polarons, while in our tests the electrons' masses of 12 semiconductors were 8% off HSE06's."}, "notes": ["A carrier's mass is the harmonic mean over directions.", "The distance to the next band is the least at one k-point, among the states within 0.1 eV of the edge.", "Coordinates of k are in the reciprocal axes of the conventional cell.", "The remaining notes are on the crystal's structure and ground state.", "The gap in r²SCAN is typically 20 to 30% too narrow, by our tests."], "structure": {"cell": {"a": 7.682, "b": 8.596, "c": 10.838, "alpha": 103.74, "beta": 92.41, "gamma": 115.38}, "sites": [["Li", "2i", 0.1038, 0.4568, 0.0826], ["Li", "2i", 0.2051, 0.4534, 0.5657], ["Cd", "1a", 0, 0, 0], ["Cd", "1b", 0, 0, 0.5], ["Cd", "2i", 0.3169, 0.3854, 0.8377], ["Cd", "2i", 0.3474, 0.2836, 0.291], ["Se", "2i", 0.0688, 0.7322, 0.7067], ["Se", "2i", 0.1399, 0.8158, 0.2272], ["Se", "2i", 0.479, 0.7512, 0.4289], ["Se", "2i", 0.4867, 0.7876, 0.0181], ["O", "2i", 0.0015, 0.3639, 0.8996], ["O", "2i", 0.023, 0.5183, 0.6583], ["O", "2i", 0.0476, 0.182, 0.6946], ["O", "2i", 0.0677, 0.27, 0.1679], ["O", "2i", 0.0926, 0.2555, 0.4041], ["O", "2i", 0.1968, 0.9893, 0.1601], ["O", "2i", 0.2767, 0.1611, 0.9313], ["O", "2i", 0.3129, 0.0584, 0.5116], ["O", "2i", 0.3833, 0.6048, 0.0748], ["O", "2i", 0.4183, 0.6835, 0.5626], ["O", "2i", 0.4435, 0.6813, 0.8578], ["O", "2i", 0.4391, 0.4017, 0.6481]], "relaxed_in": "r²SCAN", "starting_structure": "a measured one from the Crystallography Open Database"}, "values": {"electron_mass_mₑ": 2.0, "electron_masses_by_direction_mₑ": {"at 15° from b": 1.5, "at 9° from the normal to the bc plane": 1.9, "at 3° from c": 2.9}, "electron_density_of_states_mass_mₑ": 2.7, "effective_density_of_conduction_states_at_300_K_per_cm3": 1.1e+20, "conduction_bottom_at": "near k = (0.38, −0.2, 0.45)", "distance_to_the_next_conduction_band_eV": 0.09, "hole_mass_mₑ": 3.9, "hole_masses_by_direction_mₑ": {"at 17° from the normal to the ac plane": 2.2, "at 7° from a": 3.4, "normal to the ab plane": 46}, "hole_density_of_states_mass_mₑ": 3.8, "effective_density_of_valence_states_at_300_K_per_cm3": 1.9e+20, "valence_top_at": "zone-boundary point k = (0, 0.5, 0)", "distance_to_the_next_valence_band_eV": 0.23}, "ground_state": {"method": "r²SCAN", "program": "dft", "energy_above_hull_meV_per_atom": 1, "magnetic_order": "none"}, "run_times": {"this_property": ["r²SCAN single point with band energies, 6 runs (42 atoms, 18 k-points): from 12 s (bands at 1 k-point) to 1.9 min (bands at 320 k-points) on 16 vCPUs (AMD EPYC), summing to 7.6 min.", "BoltzTraP2, band interpolation and Boltzmann transport (42 atoms, 7 bands, 578 irreducible k-points): 5 s on 4 vCPUs (Intel Xeon).", "Together these used 2.0 vCPU-hours."]}}